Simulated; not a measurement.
{"formula": "CrFe5", "space_group": "Cmmm", "property": "Bader charges", "method": {"name": "r²SCAN, with Bader's analysis of the density", "program": "our DFT code", "known_error": "In our tests on over 100 crystals, our DFT code's and VASP's mean charges of an element differed by 0.01 e in the median, and by about 0.3 e at most, in perchlorates, where our DFT code's match a calculation with all the electrons."}, "notes": ["Sites are numbered by element in the order of the structure's list, and are given only where an element's atoms differ by 0.05 e or more.", "A Bader charge is not an oxidation state: in a salt it's usually smaller, and in an alloy it also counts how the atoms share the space.", "Our own script averages the atoms' charges, and gives any maximum of the density on a bond between two like atoms of a non-metal or metalloid to those atoms.", "Electrons between the atoms, as in an electride, count as an atom's unless the density has a maximum there.", "The remaining notes are on the crystal's structure and ground state.", "r²SCAN puts the magnetic metals Cr, Fe and Co too low in energy beside many of their compounds, so one that has been made can seem unstable, most of all where that element is among its competing phases.", "r²SCAN can give a metal moments that are too large, or that the real one lacks, and can choose the wrong order."], "caution": "The crystal's structure or ground state is in some doubt; see the notes after the results.", "structure": {"cell": {"a": 2.905, "b": 12.08, "c": 4.025}, "sites": [["Cr", "2a", 0, 0, 0], ["Fe", "2c", 0.5, 0, 0.5], ["Fe", "4i", 0, 0.3323, 0], ["Fe", "4j", 0, 0.1668, 0.5]], "relaxed_in": "r²SCAN", "starting_structure": "a calculated one from the Alexandria database"}, "values": {"mean_charges_e": {"Cr": 0.42, "Fe": -0.08}, "charges_of_unlike_sites_e": {"Fe1": -0.2, "Fe2": -0.08, "Fe3": -0.03}, "mean_basin_volumes_Å3": {"Cr": 11.2, "Fe": 11.9}}, "ground_state": {"method": "r²SCAN", "program": "our DFT code", "energy_above_hull_meV_per_atom": 68, "magnetic_order": "ferrimagnetic"}, "notes_on_the_results": {"notes": ["The remaining notes are on the crystal's structure and ground state.", "The crystal's relaxation moved far from the starting structure."]}, "run_times": {"this_property": ["Our DFT code, r²SCAN single point with Bader charges (6 atoms, 1,296 k-points, spin-polarised): 2.8 min on 4 vCPUs (Intel Xeon)."]}}